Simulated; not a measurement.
{"formula": "CoIn2Te4", "space_group": "I-42m", "property": "altermagnetism and spin splitting", "method": {"name": "r²SCAN+rVV10", "program": "dft", "known_error": "Its classing of a given order agreed with a second analysis for all 137 antiferromagnets in our tests, so it is as sure as the calculated order and structure."}, "notes": ["These values belong to the calculated collinear order, which may well not be the real one, and another order would have others.", "In the calculated order, spins are opposed in half of the Co–Co pairs at 6.19 Å and in half at 7.47 Å. The real crystal's pattern can be another.", "The values leave out spin–orbit coupling.", "The remaining notes are on the crystal's structure and ground state.", "Without a U, the gap in r²SCAN+rVV10 of a compound with moments on an open d shell can be several times too narrow.", "r²SCAN+rVV10 can choose the wrong magnetic order, or give one to a crystal that really has none.", "r²SCAN puts the magnetic metals Cr, Fe and Co too low in energy beside many of their compounds, so this crystal's energy above the hull may be too high."], "structure": {"cell": {"a": 6.189, "c": 12.114}, "sites": [["Co", "2a", 0, 0, 0], ["In", "4d", 0, 0.5, 0.25], ["Te", "8i", 0.2417, 0.2417, 0.3949]], "relaxed_in": "r²SCAN+rVV10", "starting_structure": "a calculated one from the Alexandria database"}, "values": {"is_altermagnet": false, "largest_spin_moment_within_a_sphere_μB": 2.3}, "ground_state": {"method": "r²SCAN+rVV10", "program": "dft", "energy_above_hull_meV_per_atom": 43, "magnetic_order": "antiferromagnetic"}, "notes_on_the_results": {"notes": ["It isn't an altermagnet, since a translation takes one spin's atoms to the other's, which makes the two spins' bands the same at every k-point. None of the orders that were searched is one."]}}